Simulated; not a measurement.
{"formula": "YMgInS4", "space_group": "Imma", "property": "electric field gradients and quadrupole couplings", "method": {"name": "r²SCAN", "program": "dft", "known_error": "In our tests on 74 crystals, 83 quadrupole couplings of various elements lay typically 10% from the measured ones, and within 25% four times in five, though small ones can be far off."}, "notes": ["The gradients are for atoms at rest. Vzz is the tensor's principal value of largest size. A coupling is the size of eQVzz/h, for the isotope's tabulated quadrupole moment Q (Stone, IAEA, INDC(NDS)-0833, 2021). A site's number counts its element's sites in the structure's order.", "Spin–orbit coupling is left out, which can move the gradients at and beside In. In our tests it moved some heavy elements' by next to nothing, and Bi's in Bi₂Se₃ by over half.", "The remaining notes are on the crystal's structure and ground state.", "The gap in r²SCAN is typically 20 to 30% too narrow, by our tests."], "structure": {"cell": {"a": 7.718, "b": 7.772, "c": 10.917}, "sites": [["Y", "4a", 0, 0, 0], ["Mg", "4c", 0.25, 0.25, 0.25], ["In", "4e", 0, 0.25, 0.6317], ["S", "8h", 0, 0.0213, 0.2485], ["S", "8i", 0.2446, 0.25, 0.0089]], "relaxed_in": "r²SCAN", "starting_structure": "a calculated one from the Alexandria database"}, "values": {"sites": {"Y": {"Vzz_1e21_V_per_m2": 1.06, "asymmetry": 0.2}, "Mg": {"Vzz_1e21_V_per_m2": 0.33, "asymmetry": 0.22, "isotope": "25Mg", "quadrupole_coupling_size_MHz": 1.58, "highest_NQR_line_MHz": 0.47}, "In": {"Vzz_1e21_V_per_m2": -3.93, "asymmetry": 0.75, "Vzz_axis": "along b", "isotope": "115In", "quadrupole_coupling_size_MHz": 73.4, "highest_NQR_line_MHz": 11.7}, "S1": {"Vzz_1e21_V_per_m2": 11.3, "asymmetry": 0.19, "isotope": "33S", "quadrupole_coupling_size_MHz": 18.9, "highest_NQR_line_MHz": 9.5}, "S2": {"Vzz_1e21_V_per_m2": 9.65, "asymmetry": 0.17, "isotope": "33S", "quadrupole_coupling_size_MHz": 16.2, "highest_NQR_line_MHz": 8.13}}}, "ground_state": {"method": "r²SCAN", "program": "dft", "energy_above_hull_meV_per_atom": 28, "magnetic_order": "none"}, "notes_on_the_results": {"notes": ["By Löwdin's projections, In's p orbital along the axis of Vzz holds 0.51 electrons, and the two across it 0.48 each on average. These counts move charge from anions to cations, so they compare only between sites with like neighbours, and to about 0.03 electron. In our tests an imbalance of under 0.2 electron followed the gradient poorly."]}, "run_times": {"this_property": ["r²SCAN single point with electric field gradients (14 atoms, 5×5×5 k-mesh): 14 s on 4 vCPUs (AMD EPYC).", "r²SCAN single point (14 atoms, 5×5×5 k-mesh): 13 s on 4 vCPUs (AMD EPYC).", "Together these used 1.8 vCPU-minutes."]}}